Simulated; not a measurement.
{"formula": "CaZn2P2", "space_group": "P-3m1", "property": "relaxed structure and ground state", "method": {"name": "OFR2", "program": "VASP 6.6.1", "in_general": "The crystal is relaxed with density functional theory in VASP, a plane-wave PAW code, using OFR2, a meta-GGA functional that takes the density's Laplacian in place of the orbitals' kinetic energy, with spin. DFT starts from a learned potential's guess (PET-MAD or PET-OMat) where that lies near the starting structure, and from the starting structure too where the guess goes far. A few collinear magnetic orders are tried wherever a moment survives, and the relaxation keeps the starting symmetry unless such an order lowers it. All this is at 0 K, for perfectly ordered crystals, without zero-point energy, spin–orbit coupling, a Hubbard U or long-range dispersion forces. VASP gives the energies, forces and stresses, and our own optimiser moves the atoms and the cell, with the stress corrected for the finite cutoff. In our tests 14 of 17 magnets with up to four atoms gave a result, for 4 to 38 core-hours each, and most larger ones hadn't after three hours on 16 CPUs. Its stress missed its energy's slope by enough to move the volumes of elemental H, Mn and Fe by 4 to 5%, and its forces on Zr were noisy by up to 0.08 eV/Å. Two elements that it doesn't take here converged in it to energies that seem too low by over 0.1 eV per atom, and a compound could do the same.", "caveats": ["In our tests this functional took one or more elements, which it isn't run on, to energies that seem too low by over 0.1 eV per atom. A compound could do the same."]}, "values": {"volume_Å3_per_atom": 18.6, "density_g_per_cm3": 4.16, "formation_energy_eV_per_atom": -0.772, "band_gap_eV": 0.94, "least_direct_gap_eV": 1.16, "magnetic_order": "none"}, "structure": {"cell": {"a": 3.991, "c": 6.741}, "sites": [["Ca", "1a", 0, 0, 0], ["Zn", "2d", "1/3", "2/3", 0.3667], ["P", "2d", "1/3", "2/3", 0.7384]], "relaxed_in": "OFR2", "starting_structure": "a measured one from the Crystallography Open Database", "before_relaxation": {"space_group": "P-3m1", "cell": {"a": 4.038, "c": 6.836}, "sites": [["Ca", "1a", 0, 0, 0], ["Zn", "2d", "1/3", "2/3", 0.3682], ["P", "2d", "1/3", "2/3", 0.7394]]}}, "measured": ["Measured at an unlisted temperature: a = 4.038 Å and c = 6.836 Å (Zeitschrift für Naturforschung B 32, 753, 1977; COD 7221217). The relaxed volume is 3.7% smaller. In the measured cell, the relaxed fractional coordinates put every atom within 0.01 Å of its measured place."], "notes_on_the_results": {"notes": ["Relaxed CaZn₂P₂: space group P-3m1, 5 atoms in the primitive cell, 18.60 Å³ per atom, 4.16 g/cm³", "Neighbours: Ca has 6 P at 2.90 Å [CaP₆ octahedron, angles 87 to 93°]. Zn has 4 P (3 at 2.41 and 1 at 2.51 Å) and 3 Zn at 2.92 Å [ZnP₄ tetrahedron]. P has 4 Zn (3 at 2.41 and 1 at 2.51 Å) and 3 Ca at 2.90 Å. The shortest Ca–Zn distance is 3.38 Å and Ca–Ca 3.99 Å.", "Formation energy: −0.772 eV per atom, from fcc Ca (space group Fm-3m), hcp Zn (space group P6_3/mmc) and black P (space group Cmce; measured enthalpies usually start from red P or else from white P, which lies higher).", "Magnetism: no moments survive from a start with parallel spins.", "Band gap (OFR2): 0.94 eV, indirect, from Γ to M. The least direct gap is 1.16 eV, at Γ."]}, "run_times": {"this_calculation": ["VASP, OFR2 single point, 2 runs (5 atoms): 1.8 min (75 k-points, spin-polarised, light settings) and 2.3 min (243 k-points) on 4 vCPUs (AMD EPYC).", "The learned potential PET-OMat, finite-difference Hessian to precondition DFT's relaxation (5 atoms): 10 s on 4 vCPUs (Intel Xeon).", "VASP, OFR2 relaxation (5 atoms, 75 k-points, 3 steps): 3.1 min on 4 vCPUs (AMD EPYC).", "VASP, OFR2 single point with band energies (5 atoms, 144 k-points, bands at 86 k-points): 3.5 min on 4 vCPUs (AMD EPYC).", "Together these used 44 vCPU-minutes."]}}